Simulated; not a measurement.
{"formula": "La6Mg23As", "space_group": "Fm-3m", "property": "phonon-limited electrical resistivity", "method": {"name": "Harmonic phonons and their coupling to the electrons by linear response in r²SCAN, without spin–orbit coupling, and then the Boltzmann equation, whose result our own script scales to the converged plasma energy", "program": "dft", "known_error": "In our tests it gave 0.35 to 1.6 times the measured resistivities of 37 compounds, and typically 0.85 times."}, "notes": ["The mesh of phonons stands for a supercell 15 Å wide. The electrons' smearing of 0.4 eV, with which the phonons were calculated, can hide a weak charge-density wave. For the sums over the Fermi surface, the phonons and their coupling were interpolated onto a much denser mesh.", "In our tests on 20 superconductors, λ in r²SCAN was typically 1.5 times the value inferred from experiment."], "caution": "Some of these results are doubtful; see the notes after them.", "values": {"resistivity_300K_microohm_cm": 110, "resistivity_rise_300K_percent_per_K": 0.36, "resistivity_77K_microohm_cm": 19, "resistivity_of_8nm_wire_along_best_of_three_axes_300K_microohm_cm": null, "current_weighted_mean_free_path_300K_nm": 4.0, "drude_lifetime_300K_fs": 9.7, "electronic_thermal_conductivity_by_wiedemann_franz_300K_W_per_m_K": 6.6, "plasma_energy_eV": 2.1, "root_mean_square_fermi_speed_1e6_m_per_s": 0.24, "states_of_both_spins_at_fermi_level_per_eV_per_atom": 0.8, "electron_phonon_coupling_lambda": 0.44, "transport_electron_phonon_coupling": 0.44, "phonon_energy_below_which_half_of_the_transport_coupling_lies_meV": 12, "phonon_energy_below_which_half_of_the_resistivity_at_77K_lies_meV": 9.6}, "structure": {"cell": {"a": 14.652}, "sites": [["La", "24e", 0.2935, 0, 0], ["Mg", "4a", 0, 0, 0], ["Mg", "24d", 0, 0.25, 0.25], ["Mg", "32f", 0.1226, 0.1226, 0.1226], ["Mg", "32f", 0.3272, 0.3272, 0.3272], ["As", "4b", 0.5, 0.5, 0.5]], "relaxed_in": "r²SCAN", "starting_structure": "a guess, made by putting other elements into another crystal's structure, and relaxing or resizing it with learned potentials"}, "ground_state": {"method": "r²SCAN", "program": "dft", "energy_above_hull_meV_per_atom": 0, "magnetic_order": "none"}, "notes_on_the_results": {"notes": ["The density of states is averaged over much less than 0.1 eV, and a mean over that range differs from it.", "In μΩ cm, the resistivity is 1207 times the transport coupling, λ_tr, over the square of the plasma energy in eV, times 0.96 for how fully 300 K excites the phonons, and times 0.98 for the rest: the current favours the states that scatter least, and the bands change within kT of the Fermi level. The rise with temperature and the value at 77 K are by Ziman's formula, which at 77 K lay 10 to 80% above the full Boltzmann equation in our tests.", "A square wire 8 nm wide along an edge of the cubic cell would have 151 μΩ cm, if its walls scatter every electron diffusely. That isn't converged, so it isn't among the values.", "The mean free path isn't scaled to the converged plasma energy, and its convergence with the mesh for the Fermi surface wasn't checked. With an eighth of the points on the mesh for the Fermi surface, the resistivity comes out 22% lower, and the wire's differs by 30%. That is usually mostly the coarser mesh's own error, and no error bar. The full mesh's density of states is within 3% of the converged one. The phonons' own mesh wasn't refined. At q = (0.5, 0.5, 0.5) in the reciprocal axes of the cell that is given, where a distortion would double the primitive cell, the phonons are merely interpolated, so an instability there could be missed.", "The Fermi level lies on a narrow peak, where the density of states is 40% above its mean over about 0.2 eV either way. The smeared phonons don't feel that peak, and scattering would wash it out, so λ may be too high."]}, "run_times": {"this_property": ["r²SCAN single point (30 atoms, 16 k-points): 16 s on 4 vCPUs (Intel Xeon).", "r²SCAN single point (30 atoms, 5×5×5 k-mesh): 8 s on 16 vCPUs (Intel Xeon).", "r²SCAN relaxation (30 atoms, 4×4×4 k-mesh, 2 steps): 12 s on 16 vCPUs (Intel Xeon).", "r²SCAN DFPT electron–phonon coupling with its ground state, Boltzmann resistivity and Eliashberg equations (30 atoms, 32 k-points, 4-point q-mesh, 864-point fine k- and q-mesh): 18 h on 60 vCPUs (Intel Xeon).", "Together these used 1078 vCPU-hours."]}}